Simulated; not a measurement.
{"formula": "CaMn2Bi2", "space_group": "P2_1/m", "property": "refractive index and optical absorption", "method": {"name": "r²SCAN by independent particles, moved to HSE06's gap, without excitons, local fields, phonons or spin–orbit coupling", "program": "dft", "known_error": "In our test on PbTe, whose gap spin–orbit coupling nearly closes, this method falsely made it a solar cell of 28% efficiency."}, "notes": ["Spin–orbit coupling, which is left out, may change the gap and this spectrum.", "HSE06 can hold up moments and open a false gap in a compound that is really a metal, as many with one d electron or a mixed valence are.", "The onsets share the error of HSE06's gap. In our tests on 44 magnetic insulators of 3d metals, HSE06 missed the measured gap, mostly an edge of absorption, by 0.7 eV on average, and was usually too wide.", "The remaining notes are on the crystal's structure and ground state.", "Without spin–orbit coupling, the gap in r²SCAN of a compound of Pb, Bi or Po can be far wider than the real one, as it is in PbTe and Bi₂Te₃.", "With spin–orbit coupling a gap in r²SCAN is usually too narrow, so it needn't be nearer the real one than the gap without.", "r²SCAN can choose the wrong magnetic order, or give one to a crystal that really has none."], "caution": "Some of these results are doubtful; see the notes after them.", "structure": {"cell": {"a": 7.609, "b": 4.389, "c": 7.949, "beta": 93.73}, "sites": [["Ca", "2e", 0.0162, 0.25, 0.2475], ["Mn", "2e", 0.4961, 0.25, 0.1825], ["Mn", "2e", 0.6205, 0.25, 0.579], ["Bi", "2e", 0.2603, 0.25, 0.6115], ["Bi", "2e", 0.7373, 0.25, 0.9193]], "relaxed_in": "r²SCAN", "starting_structure": "a calculated one from the Open Quantum Materials Database"}, "values": {"refractive_index_at_long_wavelengths": 4.09, "electronic_permittivity": 16.8, "refractive_index_at_589_nm": 4.01, "refractive_index_at_589_nm_by_polarisation": {"along b": 3.82, "at 39° from c": 3.94, "at 43° from a": 4.28}, "birefringence_at_long_wavelengths": 0.357, "birefringence_at_589_nm": 0.467, "abbe_number": null, "onset_of_direct_absorption_at_1_per_μm_eV": 0.63, "onset_above_band_gap_eV": 0.27, "onset_of_direct_absorption_at_10_per_μm_eV": 1.34, "direct_absorption_at_589_nm_per_μm": 37, "efficiency_of_an_ideal_solar_cell_0.5_μm_thick_by_direct_absorption_percent": 6.6}, "ground_state": {"method": "r²SCAN", "program": "dft", "energy_above_hull_meV_per_atom": 33, "magnetic_order": "antiferromagnetic"}, "notes_on_the_results": {"notes": ["Spin–orbit coupling takes much of r²SCAN's gap, so this spectrum, which lacks it, may be far from the real one.", "Every transition is moved up by 0.26 eV, which makes the least direct gap 0.57 eV, as in HSE06. The band gap in HSE06 is 0.36 eV, and without phonons nothing is absorbed between the two.", "The transition across r²SCAN's least direct gap, at Γ, is weak: its Kane energy 2|p|²/m is 0.18 eV, as a mean over polarisations. The first transition at that point whose mean Kane energy is 1 eV or more lies 0.49 eV higher.", "Some polarisation reaches 1 per μm at 0.61 eV, and at 1.12 eV all of them do, a spread of 0.52 eV. The first polarisation lies along b and the last at 20° from a, 90° apart. In between, the strongest absorption falls back to 2.0 per μm, at 0.93 eV.", "Up to 8 eV, the mean ε₂, smoothed, has a peak of 18 at 2.5 eV.", "Light of 589 nm lies above the direct gap, so the index there is the real part of a complex one, which we haven't tested and which can change fast with the wavelength. The mean index doesn't rise from 656 nm to 486, where it is 4.31 and 3.71, so it has no Abbe number.", "Sunlight (AM1.5G) offers 67.4 mA/cm² above the band gap of 0.36 eV, of which a film 500 nm thick on a mirror, with no reflection at its front, absorbs 59.1 by direct transitions. With only the radiative loss of a perfect absorber with that gap, a film's efficiency would be 6.6%.", "In a magnet one shift for all transitions is crude, and those within an ion's own shell, which colour many such crystals, are missing. With Bi, spin–orbit coupling could lower the edge by as much as 1.2 eV. If p, d or f levels of Bi form a band edge, spin–orbit coupling mixes them, which can brighten a weak or forbidden transition, though not one that parity forbids, and can shrink the spread between polarisations.", "The remaining notes are on the crystal's structure and ground state.", "The crystal lies 33 meV per atom above another structure of this formula, one from the Materials Project in space group P-3m1."]}, "run_times": {"this_property": ["HSE06 single point with band energies, 2 runs (10 atoms, 45 k-points, spin-polarised): 85 s (bands at 10 k-points) and 95 s (bands at 7 k-points) on 16 vCPUs (AMD EPYC).", "HSE06 single point (10 atoms, 45 k-points, spin-polarised): 2.2 min on 16 vCPUs (AMD EPYC).", "r²SCAN single point with independent-particle optics, 2 runs (10 atoms, 168 k-points, spin-polarised): 56 s (1 k-point for the optics, 44 empty bands) and 19 min (78 empty bands) on 16 vCPUs (AMD EPYC).", "Together these used 6.7 vCPU-hours."]}}